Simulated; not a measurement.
{"formula": "SrAu2Se2", "space_group": "I4_1/amd", "property": "electric field gradients and quadrupole couplings", "method": {"name": "r²SCAN+rVV10", "program": "dft", "known_error": "These runs use's own PAW data, which differ from the ground state's."}, "notes": ["The gradients are for atoms at rest. Vzz is the tensor's principal value of largest size. A coupling is the size of eQVzz/h, for the isotope's tabulated quadrupole moment Q (Stone, IAEA, INDC(NDS)-0833, 2021).", "Spin–orbit coupling is left out, which can move the gradients at and beside Au. In our tests it moved some heavy elements' by next to nothing, and Bi's in Bi₂Se₃ by over half.", "The remaining notes are on the crystal's structure and ground state.", "The gap in r²SCAN+rVV10 is typically 20 to 30% too narrow, by our tests.", "With spin–orbit coupling a gap in r²SCAN+rVV10 is usually too narrow, so it needn't be nearer the real one than the gap without."], "values": {"sites": {"Sr": {"Vzz_1e21_V_per_m2": 2.37, "asymmetry": 0.0, "isotope": "87Sr", "quadrupole_coupling_size_MHz": 17.5, "highest_NQR_line_MHz": 2.91}, "Au": {"Vzz_1e21_V_per_m2": -42.1, "asymmetry": 0.33, "Vzz_axis": "towards a neighbouring Se", "isotope": "197Au", "quadrupole_coupling_size_MHz": 557, "highest_NQR_line_MHz": 283}, "Se": {"Vzz_1e21_V_per_m2": -19.8, "asymmetry": 0.29}}}, "structure": {"origin_choice": 2, "cell": {"a": 6.272, "c": 13.273}, "sites": [["Sr", "4a", 0, 0.75, 0.125], ["Au", "8d", 0, 0, 0.5], ["Se", "8e", 0, 0.25, 0.1098]], "relaxed_in": "r²SCAN+rVV10", "starting_structure": "a calculated one, made by putting other elements into a structure from the Materials Project or the Crystallography Open Database and relaxing it with the learned potential PET-OMat"}, "ground_state": {"method": "r²SCAN+rVV10", "program": "dft", "energy_above_hull_meV_per_atom": 64, "magnetic_order": "none"}, "notes_on_the_results": {"notes": ["By Löwdin's projections in the DFT code, Au's d orbitals hold 9.73 electrons, and dxy + dx²−y² − (dxz + dyz)/2 − dz² is +0.19, with z along the axis of Vzz. These counts move charge from anions to cations, so they compare only between sites with like neighbours, and to about 0.03 electron. A positive imbalance makes Vzz more positive, but uneven p orbitals, which aren't counted, often outweigh it.", "The gradient at Au is less sure than the known error says. Those of linear gold(I) were 11 to 38% too small, and those of square-planar gold(III) up to 1.9 mm/s off, most of all where the measured one is near zero."]}, "run_times": {"this_property": ["r²SCAN+rVV10 single point with electric field gradients (10 atoms, 147 k-points): 11 s on 4 vCPUs (Intel Xeon).", "r²SCAN+rVV10 single point (10 atoms, 147 k-points): 22 s on 4 vCPUs (AMD EPYC).", "Together these used 2.2 vCPU-minutes."]}}